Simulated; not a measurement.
{"formula": "CrNi6Rh", "space_group": "Fmmm", "property": "relaxed structure and formation energy", "method": {"name": "r²SCAN", "program": "dft", "known_error": "On magnetic metals in our tests, it missed measured formation enthalpies by 0.08 eV per atom and volumes by 2% on average. Its competing phases and elements may have used any of our builds. Put on one zero, their energies agreed within 0.13 meV per atom in nine of ten, but about one magnetic run in fifty ended in another state."}, "notes": ["A learned potential took the relaxation's first steps, and DFT finished it. No distortion of lower symmetry was looked for, except any that an order of spins or orbitals brings, so the crystal may be unstable against one.", "The hull is built from a list of measured and predicted phases of these elements, in the same method. Most of those were relaxed by a learned potential and then loosely by DFT, which in a few left the potential's cell as it was.", "In our tests the cohesive energies of 22 transition metals missed by 0.4 eV per atom on average, and a compound carries its elements' errors in proportion.", "The states at the Fermi level are averaged over about 0.1 eV.", "A label such as Ni1 counts that element's sites, in the structure's order.", "The formation energy is relative to antiferromagnetic bcc Cr, ferromagnetic fcc Ni and fcc Rh.", "Our list of phases has no other structure of this formula, so none was compared.", "r²SCAN puts the magnetic metals Cr, Fe and Co too low in energy beside many of their compounds, so one that has been made can seem unstable, most of all where that element is among its competing phases. In our tests, the formation energies of CoSb, Co₂P, Zr₂Co, HfCo₂, FeGe, FeSi and Cr₃Si lay about 0.1 to 0.2 eV per atom above measured ones, but those of Pt's alloys with Cr or Fe (CrPt₃, FePt, FePt₃ and Fe₃Pt) lay about as far below.", "r²SCAN can give a metal moments that are too large, or that the real one lacks, and can choose the wrong order."], "structure": {"cell": {"a": 5.018, "b": 7.14, "c": 10.112}, "sites": [["Cr", "4a", 0, 0, 0], ["Ni", "8i", 0, 0, 0.251], ["Ni", "16j", 0.25, 0.25, 0.1299], ["Rh", "4b", 0, 0, 0.5]], "relaxed_in": "r²SCAN", "before_relaxation": {"source": "a calculated one from the Alexandria database", "space_group": "Fmmm", "cell": {"a": 5.067, "b": 7.169, "c": 10.095}, "sites": [["Cr", "4a", 0, 0, 0], ["Ni", "8i", 0, 0, 0.2464], ["Ni", "16j", 0.25, 0.25, 0.127], ["Rh", "4b", 0, 0, 0.5]]}}, "values": {"formation_energy_eV_per_atom": 0.028, "energy_above_hull_meV_per_atom": 65, "cohesive_energy_eV_per_atom": 4.58, "band_gap_eV": 0.0, "states_at_fermi_level_per_eV_per_atom": 1.15, "unenhanced_sommerfeld_coefficient_mJ_per_K2_per_mol_of_atoms": 2.72, "density_g_per_cm3": 9.3, "volume_Å3_per_atom": 11.32, "magnetic_order": "ferrimagnetic", "kind_of_order_is_decided_in_this_method": true, "net_moment_μB_per_formula_unit": 4.29, "dimensions_of_bonding": 3, "is_polar": false, "nearest_neighbours_Å": {"Ni–Ni": 2.43, "Cr–Rh": 2.51}, "neighbours": {"Cr": "2 Rh at 2.51 Å and 10 Ni (2 at 2.54 and 8 at 2.55 Å) [cuboctahedron]", "Ni1": "10 Ni (4 at 2.49, 4 at 2.50 and 2 at 2.51 Å), 1 Rh at 2.52 Å and 1 Cr at 2.54 Å [cuboctahedron]", "Ni2": "8 Ni at 2.43 to 2.63 Å, 2 Cr at 2.55 Å and 2 Rh at 2.55 Å [cuboctahedron]", "Rh": "2 Cr at 2.51 Å and 10 Ni (2 at 2.52 and 8 at 2.55 Å) [cuboctahedron]"}, "lowest_mixture_of_other_formulas": [{"formula": "Ni", "share_of_atoms": 0.75}, {"formula": "CrRh", "space_group": "P4/mmm", "share_of_atoms": 0.25, "formation_energy_eV_per_atom": -0.15, "structure_is_by_analogy": true}], "energy_above_that_mixture_meV_per_atom": 65}, "run_times": {"relaxation_and_ground_state": ["The learned potential PET-OMat, first guess at the structure, which DFT may not use (8 atoms): 6 s on 4 vCPUs (AMD EPYC).", "r²SCAN single point, 5 runs (8 atoms): from 12 s (384 k-points, light settings) to 23 s (384 k-points, spin-polarised, light settings) on 4 vCPUs (Intel Xeon), summing to 84 s.", "r²SCAN single point, 9 runs (spin-polarised): from 9 s (16 atoms, 192 k-points, light settings) to 1.7 min (32 atoms, 256 k-points) on 16 vCPUs, summing to 4.9 min.", "r²SCAN relaxation, 5 runs (spin-polarised): from 7 s (8 atoms, 432 k-points, 5 steps) to 1.7 min (32 atoms, 108 k-points, 5 steps) on 16 vCPUs, summing to 4.5 min.", "r²SCAN single point, 4 runs (spin-polarised, light settings): from 17 s (16 atoms, 192 k-points) to 69 s (32 atoms, 96 k-points) on 16 vCPUs (Intel Xeon), summing to 2.7 min.", "r²SCAN relaxation (16 atoms, 240 k-points, spin-polarised, 6 steps): 2.1 min on 16 vCPUs (AMD EPYC).", "r²SCAN single point with band energies (16 atoms, 480 k-points, bands at 208 k-points, spin-polarised): 53 s on 16 vCPUs (Intel Xeon).", "Together these used 4.1 vCPU-hours."]}}